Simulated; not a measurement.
{"material": "Co(0001) on Sn-ended SrSnO₃(010) (orthorhombic perovskite structure)", "family": "metal films on oxides and halides", "design": {"metal": "Co(0001)", "substrate": "SrSnO3(010):Sn"}, "interface": "Co(0001) on Sn-ended SrSnO₃(010) (orthorhombic perovskite structure)", "metal_structure": "hcp", "model": "A clean film on a clean face, at 0 K. It is strained to a common cell with at least six of its atoms to a layer, and never to a smaller one or a multiple of that, even where the two lattices match, so it usually meets the face at many different sites. The work of adhesion is the work to part them, or twice the metal's surface energy if that is less. The contact angle follows from it by the Young–Dupré equation.", "method": "r²SCAN+rVV10 with PAW at 450 eV, in the DFT code. The learned potential PET-MAD searched for the face's reconstruction and the film's placing, and DFT relaxed the lowest that it found, with the ceramic's lower half held and the film's outer layers rigid. There is no dipole correction. Each material's crystal and surface energy, and an insulator's band edges, were calculated once beforehand, and aren't among this design's timed runs.", "check_against_measurements": {"summary": "The work of adhesion was compared with published wetting, mostly read at second hand (Harding 1970, Ogino 1973, Li 1992, Gladkikh 2015, and others). Nearly all is of liquid drops, whose works were divided by 0.78, the median ratio of the liquids' measured tensions to the calculated surface energies. On 46 pairs, changes were 0.73 J/m² off, against 0.84 for predicting none, but changes of substrate alone were no better than predicting none, and Fe, Co and Ni on silica came out about 1 J/m² too low. So the least change is supported only for a change of metal. A single contact angle, fitted to all pairs, does better, at 0.60. Pairs that reacted in the laboratory were left out, though some are allowed here, such as Ti on MgO. The angle was not scored, and the height and the barrier are unchecked. Three pairs that were found later, on Y₂O₃ and BaTiO₃, were missed by 0.4 to 0.6 J/m², and leave those figures nearly as they are. Only 16 of the listed crystals were compared, so the rest are unchecked, as are films of Sb, Bi and compounds.", "properties": {"work of adhesion": {"bar": "missed, with an error in a change of 0.73 J/m² where at most 0.45 was allowed, and 73% of signs right where 80% were needed", "least_change_taken_as_resolved": "0.8 J/m²"}}, "failed": {"a work of adhesion's change between two substrates": "an error in a change of 0.68 J/m², against a bar of 0.45 and 0.60 for predicting no change"}}, "known_limit": "The work to part is the strained film's, while the metal's surface energy is the unstrained one. The contact angle, the cap on the work of adhesion and any interface energy therefore mix the two, and may be biased where the strain changes the film's area by over 5%, as it does in this cell. The size of that bias wasn't calculated.", "warnings": ["This face's ending names its highest atoms, or an ionic crystal's highest cation, which needn't make up its whole outer plane.", "The pair was screened for reactions by a potential with no spin, which can miss this metal's."], "work_of_adhesion_J_per_m2": 1.95, "work_to_part_J_per_m2": 1.95, "work_to_part_before_sides_relax_J_per_m2": 2.89, "work_to_part_by_PET_MAD_J_per_m2": 2.09, "given_back_as_sides_relax_J_per_m2": {"film": 0.21, "ceramic": 0.73}, "contact_angle_degrees": 104, "metal_surface_energy_J_per_m2": 2.55, "ceramic_surface_energy_mean_of_both_faces_J_per_m2": 1.5, "first_layer_above_highest_ceramic_atom_angstrom": 1.45, "first_layer_to_nearest_ceramic_atom": {"Co–Sr": {"least_angstrom": 4.1, "mean_angstrom": 4.8, "film_atoms": 20, "film_atoms_near_the_least": 3, "near_means_within_angstrom": 0.35}, "Co–O": {"least_angstrom": 1.87, "mean_angstrom": 2.59, "film_atoms": 20, "film_atoms_near_the_least": 9, "near_means_within_angstrom": 0.35}, "Co–Sn": {"least_angstrom": 2.58, "mean_angstrom": 2.98, "film_atoms": 20, "film_atoms_near_the_least": 9, "near_means_within_angstrom": 0.35}}, "in_the_top_angstrom_of_a_cell_of_the_bare_face": "4 O and 2 Sn", "area_angstrom2": 97.8, "film_principal_strains": [-0.0173, -0.0545], "angle_as_laid_between_film_shortest_in_plane_bond_and_face_shortest_repeat_degrees": 14.0, "k_mesh": [3, 2, 1], "electron_barrier_with_HSE06_edges_eV": 1.17, "ceramic_HSE06_gap_on_its_mesh_eV": 3.64, "barrier_range_over_the_middle_atoms_eV": 0.29, "barrier_definition": "The bulk's HSE06 conduction edge, lined up on the electrostatic potential at the slab's middle atoms, less the slab's r²SCAN+rVV10 Fermi level. The range is the span of those atoms' line-ups. That span is between single sites of a thin, relaxed slab, and isn't the mean's error. In 173 test designs the innermost atoms alone moved the mean by at most about 0.25 eV.", "bulk_HSE06_and_r2SCAN_edges_seconds_on_16_CPUs": 79, "crystals": ["SrSnO₃ is indexed in Pnma, with a = 5.713 Å, b = 8.066 Å, c = 5.703 Å, as DFT relaxed it. It started from the Crystallography Open Database's entry 9014162, which PET-MAD relaxed first."], "structure_relaxed_by_PET_MAD": {"cell_angstrom": [[5.703, 5.713, 0.0], [-11.406, 5.713, 0.0], [0.0, 0.0, 33.473]], "elements": ["Sr", "Sr", "Sr", "Sr", "Sr", "Sr", "O", "O", "O", "O", "O", "O", "O", "O", "O", "O", "O", "O", "Sn", "Sn", "Sn", "Sn", "Sn", "Sn", "O", "O", "O", "O", "O", "O", "Sr", "Sr", "Sr", "Sr", "Sr", "Sr", "O", "O", "O", "O", "O", "O", "O", "O", "O", "O", "O", "O", "Sn", "Sn", "Sn", "Sn", "Sn", "Sn", "O", "O", "O", "O", "O", "O", "Sr", "Sr", "Sr", "Sr", "Sr", "Sr", "O", "O", "O", "O", "O", "O", "O", "O", "O", "O", "O", "O", "Sn", "Sn", "Sn", "Sn", "Sn", "Sn", "O", "O", "O", "O", "O", "O", "Sr", "Sr", "Sr", "Sr", "Sr", "Sr", "O", "O", "O", "O", "O", "O", "O", "O", "O", "O", "O", "O", "Sn", "Sn", "Sn", "Sn", "Sn", "Sn", "O", "O", "O", "O", "O", "O", "Co", "Co", "Co", "Co", "Co", "Co", "Co", "Co", "Co", "Co", "Co", "Co", "Co", "Co", "Co", "Co", "Co", "Co", "Co", "Co", "Co", "Co", "Co", "Co", "Co", "Co", "Co", "Co", "Co", "Co", "Co", "Co", "Co", "Co", "Co", "Co", "Co", "Co", "Co", "Co", "Co", "Co", "Co", "Co", "Co", "Co", "Co", "Co", "Co", "Co", "Co", "Co", "Co", "Co", "Co", "Co", "Co", "Co", "Co", "Co", "Co", "Co", "Co", "Co", "Co", "Co", "Co", "Co", "Co", "Co", "Co", "Co", "Co", "Co", "Co", "Co", "Co", "Co", "Co", "Co"], "positions_angstrom": [[-2.762, 5.908, 5.661], [-8.466, 5.908, 5.661], [2.941, 5.908, 5.661], [-5.795, 8.764, 5.661], [-0.092, 3.051, 5.661], [-5.795, 3.051, 5.661], [-2.559, 8.476, 5.5], [-8.262, 8.476, 5.5], [-2.559, 2.762, 5.5], [-5.998, 5.619, 5.5], [5.408, 5.619, 5.5], [-0.295, 5.619, 5.5], [-4.016, 10.269, 7.308], [1.687, 4.556, 7.308], [-4.016, 4.556, 7.308], [-4.541, 7.413, 7.308], [1.162, 1.699, 7.308], [1.162, 7.413, 7.308], [-2.862, 8.585, 7.51], [2.841, 2.872, 7.51], [-2.862, 2.872, 7.51], [-5.695, 5.728, 7.51], [0.008, 0.015, 7.51], [0.008, 5.728, 7.51], [-1.671, 6.908, 7.791], [-7.375, 6.908, 7.791], [-1.671, 1.195, 7.791], [-6.886, 4.052, 7.792], [-6.886, 9.765, 7.792], [-1.183, 4.052, 7.792], [-8.532, 5.556, 9.565], [2.874, 5.556, 9.565], [-2.829, 5.556, 9.565], [-0.024, 8.412, 9.565], [-5.727, 8.412, 9.565], [-0.024, 2.699, 9.565], [-3.212, 8.65, 9.552], [2.492, 2.936, 9.552], [-3.212, 2.936, 9.552], [-5.344, 5.793, 9.552], [-11.048, 5.793, 9.552], [0.359, 5.793, 9.552], [-6.934, 4.092, 11.308], [-6.934, 9.806, 11.308], [-1.231, 4.092, 11.308], [-1.621, 6.949, 11.308], [-7.324, 6.949, 11.308], [-1.621, 1.236, 11.308], [-5.703, 5.713, 11.568], [0.0, 0.0, 11.568], [0.0, 5.713, 11.568], [-2.852, 8.57, 11.568], [2.852, 2.857, 11.568], [-2.852, 2.857, 11.568], [-4.467, 7.33, 11.854], [1.236, 1.616, 11.854], [1.236, 7.33, 11.854], [-4.088, 10.186, 11.854], [1.615, 4.473, 11.854], [-4.088, 4.473, 11.854], [-2.885, 5.87, 13.576], [-8.583, 5.859, 13.579], [2.829, 5.866, 13.575], [-5.678, 8.726, 13.577], [0.027, 3.013, 13.578], [-5.674, 3.011, 13.577], [-2.486, 8.514, 13.616], [-8.188, 8.498, 13.598], [-2.483, 2.786, 13.606], [-6.069, 5.64, 13.609], [5.343, 5.641, 13.608], [-0.379, 5.657, 13.607], [-4.09, 10.187, 15.395], [1.604, 4.475, 15.33], [-4.097, 4.478, 15.344], [-4.463, 7.345, 15.363], [1.235, 1.609, 15.358], [1.235, 7.335, 15.362], [-2.855, 8.572, 15.644], [2.838, 2.86, 15.608], [-2.857, 2.862, 15.626], [-5.697, 5.721, 15.633], [-0.003, 0.01, 15.634], [0.002, 5.72, 15.627], [-1.606, 6.982, 15.927], [-7.309, 6.972, 15.869], [-1.603, 1.264, 15.911], [-6.963, 4.122, 15.937], [-6.96, 9.838, 15.875], [-1.249, 4.12, 15.902], [-8.538, 5.571, 17.537], [2.864, 5.53, 17.548], [-2.823, 5.52, 17.566], [-0.009, 8.406, 17.585], [-5.756, 8.442, 17.53], [-0.026, 2.723, 17.595], [-3.34, 8.689, 17.783], [2.426, 2.958, 17.644], [-3.295, 3.003, 17.673], [-5.254, 5.854, 17.689], [-10.974, 5.788, 17.73], [0.448, 5.791, 17.688], [-7.005, 4.172, 19.142], [-6.966, 9.877, 19.13], [-1.258, 4.151, 19.19], [-1.579, 6.946, 19.098], [-7.272, 7.032, 19.028], [-1.682, 1.334, 19.093], [-5.844, 5.744, 19.662], [-11.645, 5.82, 19.679], [-0.049, 5.703, 19.685], [-2.65, 8.479, 19.694], [2.964, 2.84, 19.639], [-2.814, 2.916, 19.679], [-4.66, 7.592, 20.343], [1.174, 1.736, 19.94], [1.036, 7.602, 19.976], [-3.609, 10.573, 20.792], [1.742, 4.552, 19.995], [-4.056, 4.705, 19.986], [7.528, 9.848, 21.857], [6.969, 7.532, 21.837], [5.833, 11.488, 22.168], [5.252, 9.213, 22.073], [4.705, 6.929, 22.104], [9.853, 10.339, 22.072], [3.591, 10.92, 22.103], [3.018, 8.626, 22.155], [8.161, 12.059, 22.1], [1.86, 12.646, 21.977], [1.353, 10.318, 21.865], [0.748, 7.992, 21.807], [0.162, 14.261, 21.862], [-0.439, 12.03, 22.129], [-0.932, 9.761, 22.043], [4.163, 13.206, 22.082], [-2.129, 13.795, 22.093], [-2.669, 11.53, 22.01], [2.476, 14.946, 22.018], [-5.004, 10.905, 21.932], [7.186, 11.063, 24.011], [6.613, 8.789, 23.915], [5.457, 12.819, 24.012], [4.877, 10.5, 24.02], [4.337, 8.222, 24.03], [9.457, 11.649, 23.992], [3.171, 12.23, 23.971], [2.59, 9.957, 24.011], [2.013, 7.642, 23.998], [1.462, 13.941, 23.968], [0.912, 11.637, 23.971], [0.345, 9.36, 23.91], [-0.229, 15.632, 23.923], [-0.801, 13.386, 24.01], [-1.386, 11.08, 23.997], [3.757, 14.509, 23.982], [8.869, 9.374, 23.975], [-3.108, 12.803, 23.977], [-3.669, 10.524, 24.039], [6.042, 6.507, 23.953], [7.567, 9.764, 25.969], [6.997, 7.479, 25.969], [5.856, 11.478, 25.969], [5.286, 9.193, 25.969], [4.716, 6.908, 25.969], [9.848, 10.336, 25.969], [3.575, 10.907, 25.969], [3.005, 8.622, 25.969], [8.137, 12.05, 25.969], [1.864, 12.621, 25.969], [1.294, 10.336, 25.969], [0.723, 8.05, 25.969], [0.153, 14.335, 25.969], [-0.417, 12.05, 25.969], [-0.988, 9.764, 25.969], [4.145, 13.192, 25.969], [-2.128, 13.764, 25.969], [-2.699, 11.478, 25.969], [2.434, 14.906, 25.969], [-4.98, 10.907, 25.969], [7.187, 11.097, 27.973], [6.617, 8.812, 27.973], [5.476, 12.811, 27.973], [4.906, 10.526, 27.973], [4.335, 8.241, 27.973], [9.468, 11.669, 27.973], [3.195, 12.24, 27.973], [2.624, 9.955, 27.973], [2.054, 7.67, 27.973], [1.484, 13.954, 27.973], [0.914, 11.669, 27.973], [0.343, 9.384, 27.973], [-0.227, 15.668, 27.973], [-0.798, 13.383, 27.973], [-1.368, 11.097, 27.973], [3.765, 14.525, 27.973], [8.898, 9.384, 27.973], [-3.079, 12.811, 27.973], [-3.649, 10.526, 27.973], [6.046, 6.527, 27.973]]}, "structure_relaxed_by_DFT": {"cell_angstrom": [[5.703, 5.713, 0.0], [-11.406, 5.713, 0.0], [0.0, 0.0, 33.473]], "elements": ["Sr", "Sr", "Sr", "Sr", "Sr", "Sr", "O", "O", "O", "O", "O", "O", "O", "O", "O", "O", "O", "O", "Sn", "Sn", "Sn", "Sn", "Sn", "Sn", "O", "O", "O", "O", "O", "O", "Sr", "Sr", "Sr", "Sr", "Sr", "Sr", "O", "O", "O", "O", "O", "O", "O", "O", "O", "O", "O", "O", "Sn", "Sn", "Sn", "Sn", "Sn", "Sn", "O", "O", "O", "O", "O", "O", "Sr", "Sr", "Sr", "Sr", "Sr", "Sr", "O", "O", "O", "O", "O", "O", "O", "O", "O", "O", "O", "O", "Sn", "Sn", "Sn", "Sn", "Sn", "Sn", "O", "O", "O", "O", "O", "O", "Sr", "Sr", "Sr", "Sr", "Sr", "Sr", "O", "O", "O", "O", "O", "O", "O", "O", "O", "O", "O", "O", "Sn", "Sn", "Sn", "Sn", "Sn", "Sn", "O", "O", "O", "O", "O", "O", "Co", "Co", "Co", "Co", "Co", "Co", "Co", "Co", "Co", "Co", "Co", "Co", "Co", "Co", "Co", "Co", "Co", "Co", "Co", "Co", "Co", "Co", "Co", "Co", "Co", "Co", "Co", "Co", "Co", "Co", "Co", "Co", "Co", "Co", "Co", "Co", "Co", "Co", "Co", "Co", "Co", "Co", "Co", "Co", "Co", "Co", "Co", "Co", "Co", "Co", "Co", "Co", "Co", "Co", "Co", "Co", "Co", "Co", "Co", "Co", "Co", "Co", "Co", "Co", "Co", "Co", "Co", "Co", "Co", "Co", "Co", "Co", "Co", "Co", "Co", "Co", "Co", "Co", "Co", "Co"], "positions_angstrom": [[-2.762, 5.908, 5.661], [-8.466, 5.908, 5.661], [2.941, 5.908, 5.661], [-5.795, 8.764, 5.661], [-0.092, 3.051, 5.661], [-5.795, 3.051, 5.661], [-2.559, 8.476, 5.5], [-8.262, 8.476, 5.5], [-2.559, 2.762, 5.5], [-5.998, 5.619, 5.5], [5.408, 5.619, 5.5], [-0.295, 5.619, 5.5], [-4.016, 10.269, 7.308], [1.687, 4.556, 7.308], [-4.016, 4.556, 7.308], [-4.541, 7.413, 7.308], [1.162, 1.699, 7.308], [1.162, 7.413, 7.308], [-2.862, 8.585, 7.51], [2.841, 2.872, 7.51], [-2.862, 2.872, 7.51], [-5.695, 5.728, 7.51], [0.008, 0.015, 7.51], [0.008, 5.728, 7.51], [-1.671, 6.908, 7.791], [-7.375, 6.908, 7.791], [-1.671, 1.195, 7.791], [-6.886, 4.052, 7.792], [-6.886, 9.765, 7.792], [-1.183, 4.052, 7.792], [-8.532, 5.556, 9.565], [2.874, 5.556, 9.565], [-2.829, 5.556, 9.565], [-0.024, 8.412, 9.565], [-5.727, 8.412, 9.565], [-0.024, 2.699, 9.565], [-3.212, 8.65, 9.552], [2.492, 2.936, 9.552], [-3.212, 2.936, 9.552], [-5.344, 5.793, 9.552], [-11.048, 5.793, 9.552], [0.359, 5.793, 9.552], [-6.934, 4.092, 11.308], [-6.934, 9.806, 11.308], [-1.231, 4.092, 11.308], [-1.621, 6.949, 11.308], [-7.324, 6.949, 11.308], [-1.621, 1.236, 11.308], [-5.703, 5.713, 11.568], [0.0, 0.0, 11.568], [0.0, 5.713, 11.568], [-2.852, 8.57, 11.568], [2.852, 2.857, 11.568], [-2.852, 2.857, 11.568], [-4.467, 7.33, 11.854], [1.236, 1.616, 11.854], [1.236, 7.33, 11.854], [-4.088, 10.186, 11.854], [1.615, 4.473, 11.854], [-4.088, 4.473, 11.854], [-2.878, 5.876, 13.578], [-8.575, 5.861, 13.577], [2.836, 5.869, 13.574], [-5.669, 8.728, 13.579], [0.026, 3.01, 13.582], [-5.674, 3.012, 13.58], [-2.48, 8.52, 13.6], [-8.175, 8.498, 13.584], [-2.474, 2.783, 13.591], [-6.069, 5.652, 13.595], [5.343, 5.652, 13.596], [-0.38, 5.663, 13.589], [-4.091, 10.19, 15.338], [1.603, 4.47, 15.294], [-4.1, 4.476, 15.307], [-4.444, 7.345, 15.337], [1.255, 1.609, 15.338], [1.259, 7.327, 15.321], [-2.847, 8.592, 15.628], [2.854, 2.873, 15.589], [-2.848, 2.869, 15.606], [-5.686, 5.732, 15.614], [0.011, 0.012, 15.622], [0.008, 5.728, 15.601], [-1.595, 7.0, 15.889], [-7.289, 6.99, 15.858], [-1.581, 1.273, 15.892], [-6.956, 4.142, 15.903], [-6.952, 9.849, 15.859], [-1.245, 4.129, 15.853], [-8.508, 5.595, 17.549], [2.858, 5.571, 17.56], [-2.809, 5.546, 17.556], [-0.002, 8.426, 17.572], [-5.728, 8.452, 17.535], [-0.007, 2.735, 17.566], [-3.301, 8.74, 17.704], [2.452, 2.978, 17.599], [-3.266, 2.999, 17.618], [-5.248, 5.853, 17.644], [-10.953, 5.752, 17.686], [0.42, 5.792, 17.622], [-6.959, 4.183, 19.161], [-6.937, 9.877, 19.152], [-1.254, 4.172, 19.12], [-1.588, 7.004, 19.104], [-7.249, 7.045, 19.063], [-1.616, 1.347, 19.08], [-5.768, 5.766, 19.642], [-11.572, 5.814, 19.656], [-0.071, 5.72, 19.638], [-2.7, 8.557, 19.662], [2.958, 2.859, 19.587], [-2.772, 2.922, 19.637], [-4.565, 7.614, 20.126], [1.207, 1.721, 19.844], [1.102, 7.545, 19.791], [-3.688, 10.388, 20.579], [1.712, 4.585, 19.909], [-4.001, 4.682, 19.953], [7.556, 9.793, 21.774], [6.953, 7.474, 21.802], [5.801, 11.47, 22.23], [5.251, 9.178, 22.146], [4.685, 6.876, 22.158], [9.856, 10.282, 22.1], [3.565, 10.878, 22.123], [2.987, 8.568, 22.212], [8.11, 12.016, 22.171], [1.846, 12.596, 22.007], [1.312, 10.286, 21.922], [0.735, 7.941, 21.581], [0.117, 14.197, 21.7], [-0.466, 11.985, 22.215], [-0.954, 9.714, 22.057], [4.161, 13.179, 22.147], [-2.149, 13.741, 22.205], [-2.697, 11.482, 21.933], [2.443, 14.901, 22.161], [-5.014, 10.818, 22.016], [7.151, 10.968, 24.094], [6.592, 8.702, 24.006], [5.44, 12.745, 24.126], [4.848, 10.438, 24.141], [4.286, 8.157, 24.158], [9.437, 11.579, 24.118], [3.132, 12.168, 24.085], [2.556, 9.879, 24.095], [1.972, 7.576, 24.092], [1.412, 13.855, 23.997], [0.881, 11.556, 24.078], [0.303, 9.28, 23.985], [-0.269, 15.562, 24.028], [-0.835, 13.311, 24.129], [-1.438, 10.998, 24.086], [3.703, 14.442, 24.149], [8.825, 9.313, 24.096], [-3.136, 12.705, 24.058], [-3.708, 10.444, 24.101], [6.027, 6.441, 24.036], [7.566, 9.733, 26.179], [6.996, 7.447, 26.179], [5.855, 11.447, 26.179], [5.285, 9.161, 26.179], [4.714, 6.876, 26.179], [9.847, 10.304, 26.179], [3.574, 10.875, 26.179], [3.003, 8.59, 26.179], [8.136, 12.018, 26.179], [1.863, 12.589, 26.179], [1.292, 10.304, 26.179], [0.722, 8.019, 26.179], [0.152, 14.303, 26.179], [-0.419, 12.018, 26.179], [-0.989, 9.733, 26.179], [4.144, 13.161, 26.179], [-2.13, 13.732, 26.179], [-2.7, 11.447, 26.179], [2.433, 14.875, 26.179], [-4.981, 10.875, 26.179], [7.186, 11.066, 28.183], [6.615, 8.78, 28.183], [5.475, 12.78, 28.183], [4.904, 10.494, 28.183], [4.334, 8.209, 28.183], [9.467, 11.637, 28.183], [3.193, 12.208, 28.183], [2.623, 9.923, 28.183], [2.053, 7.638, 28.183], [1.482, 13.922, 28.183], [0.912, 11.637, 28.183], [0.342, 9.352, 28.183], [-0.228, 15.636, 28.183], [-0.799, 13.351, 28.183], [-1.369, 11.066, 28.183], [3.764, 14.494, 28.183], [8.897, 9.352, 28.183], [-3.08, 12.78, 28.183], [-3.65, 10.494, 28.183], [6.045, 6.495, 28.183]]}, "notes_on_the_results": {"warnings": ["The ceramic's top, from which the height is taken, is at its highest O, and 0.70 Å above the bare face's. Of the atoms in its outer 1 Å, 2 of 12 O have risen by 0.25 to 0.70 Å and 6 of 12 O have sunk by 0.26 to 0.36 Å. The rest have kept their heights within 0.1 Å."]}, "run_times": ["search of a film's placings with PET-MAD (200 atoms): 229 s on 16 vCPUs (Intel Xeon).", "r²SCAN+rVV10 relaxation of a slab (200 atoms): 2,315 s on 60 vCPUs (AMD EPYC).", "r²SCAN+rVV10 relaxation of a slab, 4 runs (80 to 120 atoms): 82 to 2,527 s each on 16 vCPUs (AMD EPYC).", "r²SCAN+rVV10 levels of a slab (200 atoms): 363 s on 60 vCPUs (Intel Xeon)."]}